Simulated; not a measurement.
{"formula": "NiPd2O2(SeO4)", "space_group": "C2/c", "property": "electric field gradients and quadrupole couplings", "method": {"name": "r²SCAN+U (U = 2.4 eV on Ni)", "program": "our DFT code", "known_error": "In our tests on 74 crystals, none a known magnet or with a U, 83 quadrupole couplings lay typically 10% from the measured ones, but small ones can be far off, and in four salts with nearly degenerate d orbitals Fe's Mössbauer splittings were mostly 1.6 to 3 times too large."}, "notes": ["The gradients are for atoms at rest. Vzz is the tensor's principal value of largest size. A coupling is the size of eQVzz/h, for the isotope's tabulated quadrupole moment Q (Stone, IAEA, INDC(NDS)-0833, 2021). A site's number counts its element's sites in the structure's order.", "The gradient at Ni is less sure than the known error says. In our repeats of gradients over 0.3 × 10²¹ V/m² that passed our other checks, our DFT code's and VASP's sizes differed by over a quarter at 17 of 48 sites of Ni and 12 of 44 of Ir, against 4% of all others.", "The gradients are those of the magnetic state, whose order, uneven filling of the orbitals or slight distortion can give a site a gradient or an asymmetry that the structure's symmetry forbids. Where it makes a site's atoms differ, the largest is given. An NQR line leaves out the hyperfine field of that order, which would split it.", "The remaining notes are on the crystal's structure and ground state.", "In our tests on oxides of divalent Mn or Ni, the gap in r²SCAN with a U was mostly too narrow, by up to 1.8 eV.", "r²SCAN+U can choose the wrong magnetic order, or give one to a crystal that really has none."], "caution": "The crystal's structure or ground state is in some doubt; see the notes after the results.", "structure": {"cell": {"a": 12.519, "b": 7.043, "c": 5.358, "beta": 105.96}, "sites": [["Ni", "4e", 0, 0.1075, 0.25], ["Pd", "8f", 0.2474, 0.3236, 0.2208], ["Se", "4e", 0, 0.6885, 0.25], ["O", "8f", 0.0827, 0.1321, 0.6528], ["O", "8f", 0.0858, 0.2862, 0.1046], ["O", "8f", 0.22, 0.419, 0.5767]], "relaxed_in": "r²SCAN+U (U = 2.4 eV on Ni)", "starting_structure": "a calculated one from the Alexandria database"}, "values": {"sites": {"Ni": {"Vzz_1e21_V_per_m2": 5.38, "asymmetry": 0.06, "isotope": "61Ni", "quadrupole_coupling_size_MHz": 21.1, "highest_NQR_line_MHz": 10.5}, "Pd": {"Vzz_1e21_V_per_m2": null}, "Se": {"Vzz_1e21_V_per_m2": -27.0, "asymmetry": 0.34}, "O1": {"Vzz_1e21_V_per_m2": 12.0, "asymmetry": 0.73, "Vzz_axis": "towards a neighbouring Se", "isotope": "17O", "quadrupole_coupling_size_MHz": 7.45, "highest_NQR_line_MHz": 2.06}, "O2": {"Vzz_1e21_V_per_m2": -13.0, "asymmetry": 0.75, "Vzz_axis": "at 87° to its shortest bond (to Se)", "isotope": "17O", "quadrupole_coupling_size_MHz": 8.07, "highest_NQR_line_MHz": 2.22}, "O3": {"Vzz_1e21_V_per_m2": -13.4, "asymmetry": 0.41, "Vzz_axis": "at 80° to its shortest bond (to Pd)", "isotope": "17O", "quadrupole_coupling_size_MHz": 8.29, "highest_NQR_line_MHz": 2.41}}}, "ground_state": {"method": "r²SCAN+U", "program": "our DFT code", "energy_above_hull_meV_per_atom": 116, "magnetic_order": "antiferromagnetic"}, "notes_on_the_results": {"notes": ["In 10²¹ V/m², Vzz comes out as +3.34 (asymmetry 0.44) at Pd. That isn't given as a value, since it's what is left of large parts that cancel, on which our codes have disagreed.", "By Löwdin's projections, O1's p orbital along the axis of Vzz holds 1.42 electrons, and the two across it 1.77 each on average; O2's p orbital along the axis of Vzz holds 1.88 electrons, and the two across it 1.55 each on average; O3's p orbital along the axis of Vzz holds 1.85 electrons, and the two across it 1.52 each on average. These counts move charge from anions to cations, so they compare only between sites with like neighbours, and to about 0.03 electron. In our tests such counts followed large changes of a gradient, but not always those of about 10%.", "The remaining notes are on the crystal's structure and ground state.", "The electrons with a U may settle in several states, and this is the lowest that a search found in this cell."]}, "run_times": {"this_property": ["Our DFT code, r²SCAN+U single point with electric field gradients (40 atoms, 120 k-points, spin-polarised): 89 s on 16 vCPUs (AMD EPYC).", "Our DFT code, r²SCAN+U single point (40 atoms, 120 k-points, spin-polarised): 2.3 min on 16 vCPUs (AMD EPYC).", "Together these used 61 vCPU-minutes."]}}